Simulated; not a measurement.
{"formula": "C4S6", "space_group": "P2_1/c", "property": "spin–orbit splittings at the band edges", "method": {"name": "r²SCAN with spin–orbit coupling", "program": "dft", "known_error": "In our tests on 11 semiconductors with no atom heavier than tellurium, r²SCAN's split-off energies were typically 5% under the measured ones (in Carrier and Wei, arXiv:cond-mat/0403409), while its gaps are usually too narrow, and its spin splittings have had only one test against measurement (Sakano et al., arXiv:1205.3005)."}, "notes": ["The bands, and so the gap, were made self-consistent with spin–orbit coupling, with no atom moved.", "The crystal has an inversion, which with time reversal keeps every level twofold, so no band's spins are split.", "Coordinates of k are in the reciprocal axes of the conventional cell.", "The remaining notes are on the crystal's structure and ground state.", "A real form can lie above another if it is made at high pressure or temperature. DFT can also misrank two forms, as r²SCAN puts rutile above anatase, and hcp Co above bcc."], "caution": "The crystal's structure or ground state is in some doubt; see the notes after the results.", "values": {"r²SCAN_gap_without_the_coupling_eV": 1.78, "r²SCAN_gap_with_the_coupling_eV": 1.78, "valence_top_at": "near k = (0.5, 0.17, 0)", "conduction_bottom_at": "Γ", "valence_spin_splitting_meV": 0, "valence_spin_splitting_coefficient_α_eV_Å": 0, "conduction_spin_splitting_meV": 0, "conduction_spin_splitting_coefficient_α_eV_Å": 0}, "structure": {"cell": {"a": 5.746, "b": 6.675, "c": 10.449, "beta": 108.72}, "sites": [["C", "4e", 0.0745, 0.0068, 0.4607], ["C", "4e", 0.2141, 0.6883, 0.6035], ["S", "4e", 0.0282, 0.2098, 0.3531], ["S", "4e", 0.2892, 0.6811, 0.9784], ["S", "4e", 0.3657, 0.0119, 0.179]], "relaxed_in": "r²SCAN+rVV10", "starting_structure": "a measured one from the Crystallography Open Database"}, "ground_state": {"method": "r²SCAN+rVV10", "program": "dft", "energy_above_hull_meV_per_atom": 315, "magnetic_order": "none"}, "notes_on_the_results": {"notes": ["Without the coupling, neither edge is a threefold level that lies clear of the other bands, so no split-off energy is given.", "The remaining notes are on the crystal's structure and ground state.", "Another structure of this formula, one from the Materials Project in space group P2_1/c too, made of separate C₄S₆ molecules whose atoms are bonded differently, lies 35 meV per atom below the crystal.", "In our tests on crystals of molecules, so narrow a gap in r²SCAN+rVV10 was typically 25 to 40% narrower than HSE06's, which may itself be too narrow."]}, "run_times": {"this_property": ["r²SCAN single point, 2 runs (20 atoms): 9 s (30 k-points) and 16 s (108 k-points) on 4 vCPUs.", "r²SCAN single point with band energies, 3 runs (20 atoms, 30 k-points): from 11 s (bands at 40 k-points) to 19 s (bands at 73 k-points) on 4 vCPUs (AMD EPYC 9R45), summing to 41 s.", "r²SCAN+SOC single point with band energies (20 atoms, 30 k-points, with a search for the band edges over many further k-points): 18 s on 16 vCPUs (Intel Xeon).", "Together these used 9.2 vCPU-minutes."]}}